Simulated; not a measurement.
{"film": "amorphous Ga₂O₃", "defect": "an oxygen vacancy", "method": "Plane-wave PAW DFT in VASP 6.6.1, with the potentials In_d, Ga_d_GW, Zn, O and H, at 450 eV, in a periodic amorphous cell of about 72 metal atoms, made self-consistent at the one k-point (¼, ¼, ¼). Each run begins with a rough one in PBEsol, which in a charged cell gives a BRMIX warning, as it starts from neutral atoms. Every run is a single point at a structure that r²SCAN relaxed in our DFT code, in a cell that a learned potential had quenched. A defect's structure is a minimum from a search about one site. It needn't be the lowest there, nor its charge the stable one. The cell has one defect for about 100 O, and a uniform background cancels any charge. Its O are matched to the perfect film's by the least movement, which also names any vacant site, and a distance from the defect is from the nearest of that site and its H. The O K edge is the absorption of X-rays by one O's 1s electron, in the dipole approximation, as the mean of three polarisations. The cell is made self-consistent, without spin, with a whole 1s electron or half of one taken from that O and from the cell, in the meta-GGA r²SCAN or LAK. With that density held, the empty levels are found at four special k-points. A line's energy is its level, plus the cost in total energy of the whole hole in the same functional, plus one constant for each method, which puts crystalline ZnO's highest peak at 537.6 eV, the median of seven published spectra, which span 1.1 eV. Lines are Gaussians, 1 eV wide at half height, and there are no vibrations or excitations of a second electron. Everything is for 528 to 548 eV. The edge is where the cross-section first reaches 0.25 Mb, the mean energy is weighted by it, and a peak is a maximum that stands out by 3% of the highest. An initial-state shift is the depth of r²SCAN's 1s level with no hole, less the mean in the perfect cell. For that, the levels of the half of the atoms that lie furthest from the defect are aligned with the perfect cell's. The O is the hydroxyl's, or at a vacancy the one within 4 Å whose level the vacancy changes most, up or down. It's compared with the O at the same site of the perfect film. A film's spectrum would be the mean over all its O. The initial-state shifts aren't corrected for the charged defect's periodic images or background. In, Ga and Zn count as bonded to O within 2.65, 2.35 and 2.5 Å, and to H within 2.45, 2.2 and 2.25, and H to O within 1.3.", "film's_making": "The film is modelled by 8 cubic, periodic and stoichiometric cells of 180 atoms, with no surface and no hydrogen of their own. A learned potential cooled each from a melt, at 10 K/ps from 1,900 to 700 K, at no pressure. r²SCAN relaxed the cells to zero pressure, though a cube keeps a shear stress of about 1 GPa, and aged them: it put a vacancy (neutral, and +2) or a proton at each O, or a hydride beside each metal atom, relaxed, undid that and relaxed again, and kept any form that was over 0.04 eV lower with no O–O or metal–metal bond. A wider search can still find lower ones. A sputtered or ALD film isn't made so, and its structure may differ.", "known_errors": "At three sites in r²SCAN with a whole hole, a 3×3×3 mesh in place of the four k-points changed the cross-section by 1% on average, and moved the edge and peaks by at most 0.1 eV, though a faint peak can come or go. No larger cell was tried, and no second code has repeated a spectrum.", "lab_check": "Six measured peaks of crystalline β-Ga₂O₃, In₂O₃ and Mg(OH)₂ were compared with our nearest ones. On the scale that we had fixed beforehand, from the highest peaks of ZnO and MgO, r²SCAN's with a whole hole were 1.0 eV off on average, or 30% of the peaks' spacing, which misses our bar of 15%. That matched different peaks of MgO, so after seeing the spectra we set the scale here on ZnO alone. On it the miss is 0.5 eV (15%) with a whole hole in either functional, which is no fresh test. Half a hole does as well on the oxides, but gives no separate first peak in the hydroxide. The heights weren't checked, and we found no measured spectrum of a film like these or of a defect.", "series": "O K edges: oxygen vacancies in amorphous Ga₂O₃", "cell": {"name": "cell 1, site 108", "atoms_with_no_defect": "Ga72 O108", "side_Å": 12.95, "film's_density_g/cm³": 5.26}, "charge": "+2", "metals_about_the_vacant_site_in_the_perfect_film": "Ga3", "atoms_within_4_Å_of_the_defect_or_described_below,_by_their_numbers_in_this_cell,_xyz_in_Å": "the vacant site: 0.00 0.00 0.00; O 149: -1.76 -0.65 1.41; O 108: -1.84 -0.63 -1.60; Ga 55: -2.00 -1.67 -0.11; O 112: 1.84 -1.84 0.45; O 130: 1.18 2.53 0.03; Ga 66: 2.43 -0.41 1.40; Ga 33: -0.55 2.74 -0.54; Ga 28: -0.77 0.31 -2.87; O 119: -1.43 2.52 1.08; O 109: -0.86 2.01 -2.18; O 129: 1.69 0.85 2.52; Ga 67: -2.21 1.09 2.08; O 121: 3.30 0.66 0.21; O 89: -1.07 -3.26 -0.04; Ga 70: 1.75 2.50 1.76; Ga 61: -1.14 -1.69 2.88; O 146: -0.78 0.44 3.41; O 144: 0.59 -2.24 2.80; O 168: 1.99 2.05 -2.47; Ga 52: 2.95 -2.15 -1.10; O 99: 2.96 -0.70 -2.32; O 91: 0.10 -0.94 -3.87", "about_this_form": ["A wider search in r²SCAN has since found a lower form at this site and charge."], "O": "atom 112", "is": "the most changed O within 4 Å", "neighbours_(and_how_many_O_each_metal_has)": "Ga at 1.82 Å (4 O), Ga at 1.91 Å (5 O), Ga at 1.93 Å (5 O)", "from_the_defect_Å": 2.64, "in_the_perfect_film": "Ga at 1.81 Å (4 O), Ga at 1.84 Å (5 O), Ga at 1.90 Å (5 O)", "moved_from_there_Å": 0.17, "initial-state_shift_in_r²SCAN_eV": 0.38, "of_which_the_change_from_the_perfect_film_eV": 0.39, "absorption_in_the_perfect_film": {"cross-section_in_Mb_at_every_0.5_eV_from_528_eV": {"r²SCAN, whole hole": "0.00 0.00 0.00 0.00 0.00 0.00 0.00 0.00 0.02 0.07 0.21 0.44 0.82 1.27 1.40 1.16 0.86 0.73 0.64 0.63 0.65 0.62 0.56 0.51 0.51 0.56 0.64 0.67 0.71 0.69 0.60 0.54 0.53 0.53 0.45 0.38 0.37 0.37 0.34 0.30 0.31", "r²SCAN, half a hole": "0.00 0.00 0.00 0.00 0.00 0.00 0.00 0.01 0.04 0.10 0.17 0.30 0.52 0.81 1.16 1.41 1.29 0.95 0.73 0.72 0.75 0.73 0.70 0.63 0.59 0.67 0.72 0.77 0.82 0.80 0.77 0.74 0.73 0.64 0.53 0.48 0.48 0.45 0.38 0.36 0.40", "LAK, whole hole": "0.00 0.00 0.00 0.00 0.00 0.00 0.00 0.00 0.02 0.09 0.23 0.47 0.85 1.26 1.35 1.12 0.85 0.70 0.60 0.60 0.62 0.59 0.52 0.49 0.49 0.54 0.62 0.64 0.67 0.65 0.59 0.54 0.51 0.51 0.43 0.36 0.36 0.36 0.33 0.30 0.31"}, "peaks_in_eV_(and_Mb)": {"r²SCAN, whole hole": "534.9 (1.41), 542.2 (0.72)", "r²SCAN, half a hole": "535.6 (1.42), 542.1 (0.82)", "LAK, whole hole": "534.8 (1.37), 542.2 (0.67)"}, "edge_eV": {"r²SCAN, whole hole": 533.11, "r²SCAN, half a hole": 533.35, "LAK, whole hole": 533.05}, "mean_energy_eV": {"r²SCAN, whole hole": 539.29, "r²SCAN, half a hole": 539.74, "LAK, whole hole": 539.24}}, "absorption_with_the_defect": {"cross-section_in_Mb_at_every_0.5_eV_from_528_eV": {"r²SCAN, whole hole": "0.00 0.00 0.00 0.00 0.00 0.00 0.00 0.01 0.06 0.17 0.37 0.67 1.07 1.52 1.55 1.25 0.92 0.68 0.54 0.51 0.57 0.60 0.54 0.45 0.38 0.40 0.49 0.51 0.49 0.49 0.49 0.53 0.55 0.61 0.63 0.52 0.44 0.35 0.30 0.29 0.31", "r²SCAN, half a hole": "0.00 0.00 0.00 0.00 0.00 0.00 0.00 0.01 0.05 0.13 0.28 0.46 0.74 1.10 1.49 1.69 1.43 1.00 0.69 0.64 0.71 0.74 0.70 0.57 0.49 0.54 0.61 0.59 0.59 0.58 0.60 0.59 0.62 0.73 0.74 0.67 0.53 0.41 0.36 0.37 0.37", "LAK, whole hole": "0.00 0.00 0.00 0.00 0.00 0.00 0.00 0.02 0.08 0.20 0.41 0.71 1.09 1.48 1.50 1.22 0.85 0.60 0.50 0.50 0.57 0.57 0.51 0.42 0.36 0.39 0.47 0.49 0.46 0.46 0.48 0.54 0.55 0.58 0.59 0.51 0.43 0.34 0.29 0.28 0.30"}, "peaks_in_eV_(and_Mb)": {"r²SCAN, whole hole": "534.7 (1.59), 538.4 (0.60), 544.8 (0.64)", "r²SCAN, half a hole": "535.4 (1.69), 538.4 (0.74), 544.8 (0.75)", "LAK, whole hole": "534.7 (1.54), 538.2 (0.58), 544.8 (0.60)"}, "edge_eV": {"r²SCAN, whole hole": 532.73, "r²SCAN, half a hole": 532.92, "LAK, whole hole": 532.66}, "mean_energy_eV": {"r²SCAN, whole hole": 538.94, "r²SCAN, half a hole": 539.34, "LAK, whole hole": 538.88}}, "change_from_the_perfect_film_eV": {"edge": {"r²SCAN, whole hole": -0.38, "r²SCAN, half a hole": -0.43, "LAK, whole hole": -0.39}, "mean energy": {"r²SCAN, whole hole": -0.35, "r²SCAN, half a hole": -0.4, "LAK, whole hole": -0.35}}, "run_times": ["r²SCAN ground state, with core levels and field gradients, in VASP, 2 runs (179 to 180 atoms): 492 to 886 s each on 16 vCPUs (AMD EPYC).", "r²SCAN single point with a core hole, and its absorption at that density, in VASP, 2 runs (179 to 180 atoms): 1,692 to 2,143 s each on 16 vCPUs (AMD EPYC).", "r²SCAN single point with half a core hole, and its absorption at that density, in VASP, 2 runs (179 to 180 atoms): 2,412 to 2,514 s each on 16 vCPUs (AMD EPYC, Intel Xeon).", "LAK single point with a core hole, and its absorption at that density, in VASP, 2 runs (179 to 180 atoms): 1,401 to 2,649 s each on 16 vCPUs (AMD EPYC).", "LAK ground state, with core levels and field gradients, in VASP, 2 runs (179 to 180 atoms): 582 to 631 s each on 16 vCPUs (Intel Xeon)."]}